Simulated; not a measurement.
{"formula": "Ca2AgFeO3Se", "space_group": "P4/nmm", "property": "Bader charges", "method": {"name": "r²SCAN, with Bader's analysis of the density", "program": "our DFT code", "known_error": "In our tests on over 100 crystals, our DFT code's and VASP's mean charges of an element differed by 0.01 e in the median, and by about 0.3 e at most, in perchlorates, where our DFT code's match a calculation with all the electrons."}, "notes": ["A Bader charge is not an oxidation state: in a salt it's usually smaller, and in an alloy it also counts how the atoms share the space.", "Our own script averages the atoms' charges, and gives any maximum of the density on a bond between two like atoms of a non-metal or metalloid to those atoms.", "The remaining notes are on the crystal's structure and ground state.", "r²SCAN can choose the wrong magnetic order, or give one to a crystal that really has none."], "caution": "The crystal's structure or ground state is in some doubt; see the notes after the results.", "structure": {"origin_choice": 2, "cell": {"a": 3.877, "c": 16.014}, "sites": [["Ag", "2a", 0.75, 0.25, 0], ["Ca", "2c", 0.25, 0.25, 0.2136], ["Ca", "2c", 0.25, 0.25, 0.4191], ["Fe", "2c", 0.25, 0.25, 0.6747], ["O", "2c", 0.25, 0.25, 0.5577], ["O", "4f", 0.75, 0.25, 0.3053], ["Se", "2c", 0.25, 0.25, 0.8755]], "relaxed_in": "r²SCAN", "starting_structure": "a calculated one from the Open Quantum Materials Database"}, "values": {"mean_charges_e": {"Ag": 0.26, "Ca": 1.58, "Fe": 1.72, "O": -1.37, "Se": -1.02}, "mean_basin_volumes_Å3": {"Ag": 17.7, "Ca": 12.4, "Fe": 8.0, "O": 14.1, "Se": 27.7}}, "ground_state": {"method": "r²SCAN", "program": "our DFT code", "energy_above_hull_meV_per_atom": 26, "magnetic_order": "antiferromagnetic"}, "notes_on_the_results": {"notes": ["The remaining notes are on the crystal's structure and ground state.", "Without a U, the gap in r²SCAN of a compound with moments on an open d shell can be several times too narrow."]}, "run_times": {"this_property": ["Our DFT code, r²SCAN single point with Bader charges (32 atoms, 100 k-points, spin-polarised): 37 s on 16 vCPUs (AMD EPYC)."]}}